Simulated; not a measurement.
{"formula": "C12H11N3O3", "space_group": "P-1", "property": "Bader charges", "method": {"name": "r²SCAN+rVV10, with Bader's analysis of the density", "program": "our DFT code", "known_error": "In our tests on over 100 crystals, our DFT code's and VASP's mean charges of an element differed by 0.01 e in the median, and by about 0.3 e at most, in perchlorates, where our DFT code's match a calculation with all the electrons."}, "notes": ["Sites are numbered by element in the order of the structure's list, and are given only where an element's atoms differ by 0.05 e or more.", "A Bader charge is not an oxidation state: in a salt it's usually smaller, and in an alloy it also counts how the atoms share the space.", "Our own script averages the atoms' charges, and gives any maximum of the density on a bond between two like atoms of a non-metal or metalloid to those atoms.", "The remaining notes are on the crystal's structure and ground state.", "In a crystal of molecules, the gap in r²SCAN+rVV10 was typically 35 to 45% narrower than by G₀W₀ in our tests."], "values": {"mean_charges_e": {"C": 0.29, "H": 0.09, "O": -0.74, "N": -0.76}, "charges_of_unlike_sites_e": {"C1": -0.02, "C2": -0.08, "C3": 1.04, "C4": -0.03, "C5": 1.0, "C6": -0.01, "C7": -0.03, "C8": 0.33, "C9": -0.01, "C10": 0.0, "C11": 0.85, "C12": 0.46, "H1": 0.08, "H2": 0.07, "H3": 0.09, "H4": 0.07, "H5": 0.07, "H6": 0.1, "H7": 0.1, "H8": 0.08, "H9": 0.09, "H10": 0.1, "H11": 0.18, "O1": -1.21, "O2": -0.52, "O3": -0.49, "N1": -1.23, "N2": -1.34, "N3": 0.28}, "mean_basin_volumes_Å3": {"C": 9.5, "H": 6.0, "O": 16.6, "N": 11.1}}, "structure": {"cell": {"a": 7.269, "b": 8.063, "c": 10.22, "alpha": 90.97, "beta": 106.62, "gamma": 112.47}, "sites": [["C", "2i", 0.0402, 0.1226, 0.3518], ["C", "2i", 0.171, 0.5403, 0.6998], ["C", "2i", 0.1819, 0.0436, 0.3266], ["C", "2i", 0.2166, 0.2848, 0.9008], ["C", "2i", 0.2209, 0.5926, 0.8512], ["C", "2i", 0.2339, 0.1638, 0.9936], ["C", "2i", 0.2282, 0.4545, 0.9452], ["C", "2i", 0.2636, 0.2136, 0.1316], ["C", "2i", 0.2577, 0.5012, 0.0841], ["C", "2i", 0.2766, 0.3825, 0.1779], ["C", "2i", 0.3666, 0.8914, 0.3379], ["C", "2i", 0.402, 0.9933, 0.2342], ["H", "2i", 0.0442, 0.8417, 0.7421], ["H", "2i", 0.0111, 0.4357, 0.6564], ["H", "2i", 0.0729, 0.9741, 0.6068], ["H", "2i", 0.1291, 0.2452, 0.428], ["H", "2i", 0.1872, 0.658, 0.6462], ["H", "2i", 0.1974, 0.2476, 0.7941], ["H", "2i", 0.2258, 0.0319, 0.9604], ["H", "2i", 0.2743, 0.4805, 0.6804], ["H", "2i", 0.269, 0.6341, 0.1164], ["H", "2i", 0.3072, 0.4205, 0.2866], ["H", "2i", 0.5012, 1.0085, 0.1706], ["O", "2i", 0.2565, 0.7463, 0.8993], ["O", "2i", 0.402, 0.2346, 0.66], ["O", "2i", 0.4062, 0.6794, 0.4753], ["N", "2i", 0.2304, 0.9208, 0.3932], ["N", "2i", 0.2832, 0.0908, 0.2272], ["N", "2i", 0.4622, 0.7716, 0.3879]], "relaxed_in": "r²SCAN+rVV10", "starting_structure": "a measured one from the Crystallography Open Database"}, "ground_state": {"method": "r²SCAN+rVV10", "program": "our DFT code", "energy_above_hull_meV_per_atom": 323, "magnetic_order": "none"}, "notes_on_the_results": {"notes": ["The remaining notes are on the crystal's structure and ground state.", "Its volume ends 8% smaller than in the measured structure from which it began. The calculation leaves out thermal and zero-point expansion."]}, "run_times": {"this_property": ["Our DFT code, r²SCAN+rVV10 single point with Bader charges (58 atoms, 80 k-points): 45 s on 16 vCPUs (AMD EPYC)."]}}